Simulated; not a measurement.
{"formula": "Zn2SeS", "space_group": "P-4m2", "property": "surface energy and band edges", "of": {"face": "(1 0 0)", "terminations": ["ZnSe, with ZnS at 1.95 Å beneath it as cut", "ZnS, with ZnSe at 1.95 Å beneath it as cut"]}, "method": {"name": "r²SCAN on a slab, with HSE06 for the band edges that are marked so", "program": "dft", "known_error": "In our tests on ten faces, ionisation energies were on average 0.4 eV off in HSE06 and 0.8 in r²SCAN, and up to 1.1 and 1.7 too low (MgO), and seven faces' affinities 0.3 and 0.4 eV off on average, and up to 0.9 and 1.2; the surface energy is untested."}, "notes": ["The cut breaks 4.6 Zn–S (2.35 Å) and 4.6 Zn–Se (2.44 Å) bonds per nm², for the two new faces together.", "The slab's two sides differ, so its energy and stress are their means, and any pair of numbers is in the order of the terminations.", "The slab is bare and stoichiometric. A learned potential (PET-OMat) chose its cut and starting positions, from which r²SCAN relaxed it, with its middle held. A reconstruction may have been missed.", "The remaining notes are on the crystal's structure and ground state.", "The gap in r²SCAN is typically 20 to 30% too narrow, by our tests."], "structure": {"cell": {"a": 3.909, "c": 5.527}, "sites": [["Zn", "2g", 0, 0.5, 0.2629], ["Se", "1a", 0, 0, 0], ["S", "1c", 0.5, 0.5, 0.5]], "relaxed_in": "r²SCAN", "starting_structure": "a calculated one from the Materials Project", "slab": {"atoms": 24, "thickness_A": 23.5, "surface_cell": {"a": 3.91, "b": 5.53, "gamma": 90.0}}}, "values": {"mean_surface_energy_J_per_m2": 0.47, "ionisation_energy_eV": [6.12, 5.99], "electron_affinity_eV": [3.95, 3.82], "ionisation_energy_hse06_eV": [6.51, 6.36], "electron_affinity_hse06_eV": [3.75, 3.6], "mean_tensile_surface_stress_averaged_over_directions_N_per_m": 0.3, "outer_atoms_move_out_from_slab_middle_A": [{"Zn": -0.52, "Se": 0.2}, {"Zn": -0.4, "S": 0.07}]}, "ground_state": {"method": "r²SCAN", "program": "dft", "energy_above_hull_meV_per_atom": 10, "magnetic_order": "none"}, "run_times": {"this_property": ["The learned potential PET-OMat, first guess at the structure, which DFT may not use (4 atoms): 14 s on 4 vCPUs (Intel Xeon).", "The learned potential PET-OMat, screening and relaxations of candidate slabs, 3 runs (at most 128 atoms): from 19 s (1 face) to 98 s (12 faces) on 16 vCPUs (AMD EPYC), summing to 2.3 min.", "r²SCAN single point, 13 runs: from 6 s (4 atoms, 168 k-points) to 50 s (24 atoms, 24 k-points, cell with vacuum) on 4 vCPUs (AMD EPYC), summing to 5.9 min.", "r²SCAN single point (40 atoms, 12 k-points, cell with vacuum): 23 s on 16 vCPUs (AMD EPYC).", "r²SCAN relaxation in a fixed cell, 6 runs (cell with vacuum): from 10 s (16 atoms, 15 k-points, 3 steps) to 20 s (40 atoms, 9 k-points, 4 steps) on 16 vCPUs (AMD EPYC), summing to 89 s.", "r²SCAN single point with band energies, 3 runs (cell with vacuum): from 36 s (24 atoms, 24 k-points, bands at 33 k-points) to 65 s (32 atoms, 16 k-points, bands at 24 k-points) on 16 vCPUs (AMD EPYC), summing to 2.6 min.", "r²SCAN single point with band energies (4 atoms, 108 k-points, bands at 1 k-point): 6 s on 4 vCPUs (AMD EPYC).", "HSE06 single point (4 atoms, 108 k-points): 5 s on 16 vCPUs (AMD EPYC).", "HSE06 single point, 3 runs (cell with vacuum): from 1.8 min (16 atoms, 12 k-points) to 6.6 min (28 atoms, 6 k-points) on 16 vCPUs (AMD EPYC), summing to 12 min.", "Together these used 5.5 vCPU-hours.", "These runs were for 3 cuts of its faces together."]}}